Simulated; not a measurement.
{"formula": "TbCo2Si2", "space_group": "I4/mmm", "property": "relaxed structure and formation energy", "method": {"name": "r²SCAN", "program": "our DFT code", "known_error": "On compounds of trivalent lanthanides with 4f in the core in our tests, it missed measured volumes by 1.5% and five formation enthalpies by 0.1 eV per atom on average. Its competing phases and elements may have used one too. Put on one zero, their energies agreed within 0.13 meV per atom in nine of ten, but about one magnetic run in fifty ended in another state."}, "notes": ["A learned potential took the relaxation's first steps, and DFT finished it. No distortion of lower symmetry was looked for, except any that an order of spins or orbitals brings, so the crystal may be unstable against one.", "The hull is built from a list of measured and predicted phases of these elements, in the same method. Most of those were relaxed by a learned potential and then loosely by DFT, which in a few left the potential's cell as it was.", "The states at the Fermi level are averaged over about 0.1 eV.", "Our list of phases has no other structure of this formula, so none was compared.", "Tb is calculated as trivalent, with its 4f electrons held in the core, so their moment and levels are left out. Its PAW file is pslibrary's, regenerated with an added f projector that was set by agreement with VASP."], "values": {"formation_energy_eV_per_atom": -0.764, "energy_above_hull_meV_per_atom": 0, "band_gap_eV": 0.0, "states_at_fermi_level_per_eV_per_atom": 0.44, "unenhanced_sommerfeld_coefficient_mJ_per_K2_per_mol_of_atoms": 1.03, "density_g_per_cm3": 7.64, "volume_Å3_per_atom": 14.47, "magnetic_order_without_4f_moments": "none", "dimensions_of_bonding": 3, "is_polar": false, "nearest_neighbours_Å": {"Co–Si": 2.25, "Tb–Si": 3.01}, "neighbours": {"Tb": "8 Si at 3.01 Å and 8 Co at 3.11 Å [2 more Si at 3.61 Å]", "Co": "4 Si at 2.25 Å, 4 Co at 2.73 Å and 4 Tb at 3.11 Å", "Si": "4 Co at 2.25 Å, 1 Si at 2.53 Å and 4 Tb at 3.01 Å [1 more Tb at 3.61 Å]"}, "shortest_distances_of_other_pairs_Å": {"Tb–Tb": 3.85}, "lowest_mixture_of_other_formulas": [{"formula": "TbCo3Si2", "space_group": "Imma", "share_of_atoms": 0.6, "formation_energy_eV_per_atom": -0.612, "structure_is_by_analogy": true}, {"formula": "TbCoSi2", "space_group": "P2_1/m", "share_of_atoms": 0.4, "formation_energy_eV_per_atom": -0.762, "structure_is_by_analogy": true}], "energy_above_that_mixture_meV_per_atom": -91}, "measured": ["Measured at an unlisted temperature: a = 3.896 Å and c = 9.766 Å (Rossi et al., Journal of the Less-Common Metals 58, 203, 1978; COD 1521866). The relaxed volume is 2.4% smaller. In the measured cell, the relaxed fractional coordinates put every atom within 0.10 Å of its measured place.", "The measured magnetic order of its Tb atoms is antiferromagnetic, k = (0, 0, 1), at low temperature (quoted by Mufti et al., arXiv:1607.01093, 2016). The calculation holds the 4f electrons of Tb in the core, and so leaves out their moments.", "The measured ordered moment of its Tb atoms is 8.9 ± 0.2 μB, at 4.2 K, by neutron diffraction, on a powder (Leciejewicz et al., Solid State Communications, 1983). The calculation holds the 4f electrons of Tb in the core, and so leaves out their moments.", "The measured Néel temperature of its Tb atoms is 45 K, from the DC magnetic susceptibility (quoted by Szytuła, “Magnetic phase transitions in the rare earth intermetallic compounds”). The calculation holds the 4f electrons of Tb in the core, and so leaves out their moments.", "The measured direction of the moments of its Tb atoms is along c (quoted by Mufti et al., arXiv:1607.01093, 2016). The calculation holds the 4f electrons of Tb in the core, and so leaves out their moments.", "A real order can be non-collinear, or repeat over a longer distance than any of the few arrangements that are calculated.", "An ordered moment that is measured by neutrons includes the orbital part, and in an antiferromagnet is lowered by zero-point fluctuations of the spins, while a calculated one is the spin within a sphere.", "Measured: volume 14.82 Å³/atom (diffraction)."], "structure": {"cell": {"a": 3.855, "c": 9.74}, "sites": [["Tb", "2a", 0, 0, 0], ["Co", "4d", 0, 0.5, 0.25], ["Si", "4e", 0, 0, 0.3701]], "relaxed_in": "r²SCAN", "before_relaxation": {"source": "a measured one from the Crystallography Open Database", "space_group": "I4/mmm", "cell": {"a": 3.896, "c": 9.766}, "sites": [["Tb", "2a", 0, 0, 0], ["Co", "4d", 0, 0.5, 0.25], ["Si", "4e", 0, 0, 0.38]]}}, "notes_on_the_results": {"notes": ["The formation energy is relative to hcp Tb (with weak ferromagnetic 5d moments in r²SCAN; another order or stacking of that metal may lie slightly lower), ferromagnetic fcc Co (lower in r²SCAN than its usual form) and diamond Si.", "The TbCoSi₂ in the mixture lies 3 meV per atom below a measured form, which is in space group Cmcm (COD 1534004).", "The relaxed crystal is itself among the listed phases, one from the Materials Project, and the Materials Project or the COD lists a sample in its space group.", "Formation energies here have false steps from one lanthanide to the next. The energy above the hull mostly cancels these steps. r²SCAN puts the magnetic metals Cr, Fe and Co too low in energy beside many of their compounds, so one that has been made can seem unstable, most of all where that element is among its competing phases. In our tests, the formation energies of CoSb, Co₂P, Zr₂Co, HfCo₂, FeGe, FeSi and Cr₃Si lay about 0.1 to 0.2 eV per atom above measured ones, but those of Pt's alloys with Cr or Fe (CrPt₃, FePt, FePt₃ and Fe₃Pt) lay about as far below. These calculations overstate the lanthanides' contraction. In our r²SCAN tests against measured cells, insulators' volumes were typically 2% too large with Pr or Nd and 1 to 2% too small with Dy to Tm, against 0.5% too large with Y, La or Lu.", "No lower state came from starting with parallel or opposed spins."]}, "run_times": {"relaxation_and_ground_state": ["Our DFT code, r²SCAN single point, 11 runs: from 5 s (5 atoms, 512 k-points, light settings) to 20 s (10 atoms, 256 k-points, spin-polarised, light settings) on 4 vCPUs (AMD EPYC), summing to 2.1 min.", "Our DFT code, r²SCAN relaxation (5 atoms, 512 k-points, 5 steps): 10 s on 4 vCPUs (AMD EPYC).", "Our DFT code, r²SCAN single point with band energies (5 atoms, 576 k-points, bands at 284 k-points): 12 s on 4 vCPUs (AMD EPYC).", "Together these used 9.7 vCPU-minutes."]}}